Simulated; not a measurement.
{"film": "amorphous In–Si oxide (In:Si = 5:1)", "defect": "a proton", "series": "Protons in whole cells of amorphous oxides, from film to film", "method": "Plane-wave PAW DFT in our DFT code, at the one k-point (¼, ¼, ¼) and at the film's own fixed lattice. r²SCAN found the structures, with the middle of a smooth cutoff at 330 eV in the searches and then at 540 eV. HSE06, DD-PBE0 and HISS are single points at those structures, at 510 eV. DD-PBE0 has 1/ε∞ = 0.274 of exact exchange, by the film's calculated ε∞, and HISS is a double range-separated hybrid. An even number of electrons was relaxed without spin, and then tested for a lower magnetic state in r²SCAN, but not in the hybrids. \"HSE06, relaxed\" has each structure converged again in HSE06. The search alone was at the k-point (½, ½, ½). A site is named by the metals about its O in the perfect film. The proton was relaxed from three starts on every O, and from more on the lower ones, with no anneal of the film. The hydride was relaxed in holes throughout the cell, and again about the lowest. A minimum or a hop wasn't kept if its atoms that move over 0.5 Å are 20 or more, and form a chain across the cell, and so join their own images. A glass can relax for good when it's disturbed. So at low or limiting minima the defect was undone and the film relaxed, and any gain of over 0.05 eV was added back there, and at each minimum that is nearer to that film than to the first. That test can miss a gain, so a low site may still owe some of its depth to one. It can also find a gain that a form hadn't taken, which puts that form too high. At −1, H was also searched throughout the cell as a hydroxyl beside two electrons that metals trap, mostly by drawing two metals together as the O between them made way, or by making room for a lone pair on any Sn, Sb or Ge. That search was at (¼, ¼, ¼), and passed over any form whose undoing left the glass itself lower. Each such form has its own correction for images. It had no hops, so how fast it arises is unknown. The table's energies are r²SCAN single points at 540 eV on the search's structures. An O's lowest minimum may also be one that the search for hops came upon, and the low sites were searched hardest. The cell's lowest were relaxed again at 540 eV. A formation energy has the Fermi level at the same method's conduction edge, with the atoms at rest, counts O from ½O₂ and H from ½H₂, and has Kumagai and Oba's correction for a charge's images, as the mean over the cell's converged structures at that charge. The level is the Fermi level at which the lowest forms that were found at the two charges tie, wherever they lie in the cell. It's counted from that edge, so one in the gap is negative. Lengths, charges and harmonic wavenumbers are r²SCAN's. A metal counts as bonded to O and to H within 2.65 and 2.45 Å for In and 2.15 and 1.95 Å for Si. A bond to O is broken or made if it passes that by 0.15 Å on both sides.", "film's_making": "The film is modelled by 6 cubic and periodic cells of 155 atoms, with no surface and no hydrogen of their own. They're fully oxidised (In at +3, Si at +4), so no cation dopes them, and they have no carriers. A learned potential cooled each from a melt, at 30 K/ps from 1,900 to 700 K, at no pressure. Its cations began mixed at random, and cells so small can't show whether they would separate. r²SCAN relaxed the cells to zero pressure, though a cube keeps a shear stress, mostly of 1 to 2 GPa, and aged them: it put a vacancy (neutral, and +2) or a proton at each O, or a hydride beside each metal atom, relaxed, undid that and relaxed again, and kept forms that were over 0.04 eV lower with no O–O or metal–metal bond. A wider search can still find lower ones. A sputtered or ALD film isn't made so, and its structure may differ.", "known_errors": "The following tests are of the same methods in amorphous In–Ga–Zn oxides, and not in this film. In six cells of different compositions, r²SCAN's search for the proton went on with more starts at every O and about 70% more hops, which lowered the lowest site in one, by 0.06 eV. An anneal by a learned potential, of 32 ps at up to 900 K, then led to a deeper site in two, by 0.12 and 0.18 eV (9 and 15% of the long-range barrier), or in all six, by up to 0.5, if changes that span the cell count. None of those cells was of lowered density. Some of a site's depth in a hybrid may be a gain of the film's that r²SCAN lacks. The remaining tests were of defects at single sites in such films. Forms in five compositions were relaxed again in cells eight times as large, in r²SCAN at the lower cutoff and with no new search. Some bare vacancies then gave their electrons to the band, and fell by 0.4 to 1.5 eV (30% of r²SCAN's gap or more), so the small cell can hold forms that a film wouldn't. They were all three neutral ones whose filled level lay within 0.3 eV of the conduction edge, three of 13 from there to 0.7, and seven of nine at +1 within 0.6, but none of 13 deeper forms. With electrons kept at the defect, 39 levels moved by 0.05 eV (root mean square; 4% of that gap), and 81 formation energies by 0.06, but 20 others, in which more than five atoms move over 0.5 Å, by 0.18 (15%). At the same structures, 16 r²SCAN levels differed in VASP by 0.04 eV, and 40 formation energies by 0.07 (root mean squares; 3 and 5% of the gap). From each method's conduction edge, 29 levels lay on average 0.57 eV higher in r²SCAN than in the RPA with G₀W₀'s edge, and 0.40 higher in HSE06 (19 and 14% of G₀W₀'s gap). DD-PBE0's and HISS's differed from the RPA's by 2 and 5% of it (root mean squares), though their gaps are 17% wider. Those tests were made before the hydroxyl was searched at −1. With about twice the starts its energy stayed within 0.05 eV at 17 of 24 sites, fell at six, by up to 0.3 eV (about 25% of r²SCAN's gap), and rose at one, by 0.4. A site then also starts from the whole cell's other minima, which lowered about one in eight, by a median of 0.3 eV and up to 1.2. Others may be missed by as much. In cells eight times as large, 20 forms with two electrons trapped beside one H were relaxed again too. Five of the nine whose filled level lay over r²SCAN's conduction edge or within 0.3 eV of it gave them to the band, but none of 11 deeper ones. With their electrons kept, their levels moved by 0.05 eV (root mean square; 3% of r²SCAN's gap). With the hydroxyl, 13 r²SCAN levels differed in VASP by 0.02 eV (2% of the gap), and 11 lay on average 0.57 eV over the RPA's, HSE06's 0.36 over, DD-PBE0's 0.04 under and HISS's 0.06 over (19, 12, 1 and 2% of G₀W₀'s gap). The correction for images puts its whole charge at the H, which by a model of two point charges lowers its level by about 0.02 eV.", "lab_check": "Nothing that this method gives for defects in this film has been checked against measurements. Against six measured amorphous oxides with Sn or Mg, HSE06's gaps were on average 31% too narrow, and HISS's and DD-PBE0's 12 and 15% off (root mean squares). What follows is of the same method in oxides of In, Ga and Zn alone. We found no measured thermodynamic level or formation energy of this defect in an amorphous film, so those and their trends with composition are unchecked. r²SCAN and HSE06 make H a shallow donor in crystalline ZnO, In₂O₃ and β-Ga₂O₃, as H or muonium is observed to be, while DD-PBE0 and HISS put its (+1/−1) level 0.3 eV under β-Ga₂O₃'s conduction edge. In dense amorphous InGaZnO₄ each method makes the lowest H⁺ stabler than the lowest H⁻ up to the conduction edge, in all eight cells, and in HSE06 no neutral atom was stable at any of 58 sites, as measured carriers and muons imply. A hydroxyl beside two trapped electrons, which was searched after that check, is stabler than the cell's lowest H⁺ at the edge in one of them in DD-PBE0 and HISS, and in none in r²SCAN or HSE06. With no bar set, H⁻'s filled level there (at the 50 or so sites where it stood out from the valence band) was on average 27% shallower in HSE06 than a measured state that grows with H but may be OH's, and 3 to 6% deeper in HISS and DD-PBE0. Five of hydrogen's harmonic wavenumbers in crystalline ZnO and In₂O₃ were 5.3% from measured ones in r²SCAN (root mean square, with the stretches' anharmonicity taken out), which just misses our bar of 5%. HSE06's gap of amorphous InGaZnO₄ is 21% under measured ones, and DD-PBE0's and HISS's are 8 to 9% over.", "cell": {"name": "cell 1", "atoms": "In50 Si10 O95", "side_Å": 12.6, "film's_density_g/cm³": 6.14, "defects_per_cm³": "5e+20"}, "table_in_r²SCAN": {"columns": "the O and its metals; and at its lowest minimum, H's distances to that O and to the next in Å, the furthest move of an atom of the film in Å, and the energy. Energies are in eV, over the table's lowest.", "rows": ["60 InSi 1.000 1.59 0.2 0.83", "61 In3 0.985 1.88 0.6 0.39", "62 In4 0.976 2.19 0.7 1.45", "63 In4 0.968 2.30 0.5 0.43", "64 In4 0.968 2.16 0.9 1.08", "65 In4 0.988 1.75 0.5 0.71", "66 In3 0.973 2.28 0.3 0.60", "67 In2Si 0.972 2.38 0.3 1.42", "68 In2Si 1.008 1.62 0.6 1.13", "69 In3 0.971 2.24 0.6 0.50", "70 In3 0.998 1.55 0.5 0.00", "71 In4 0.999 1.72 1.7 0.60", "72 In4 0.973 1.92 0.6 0.34", "74 In3 1.032 1.52 0.4 0.84", "75 In2Si 1.046 1.52 0.8 1.53", "76 In3Si 1.055 1.45 0.7 2.00", "77 In2Si 1.012 1.57 1.1 0.77", "78 In3 0.973 1.88 0.5 0.39", "79 In2Si 1.007 1.72 0.4 1.58", "80 In4 1.032 1.48 1.2 0.70", "81 In2Si 0.995 1.51 0.8 0.80", "82 In3 1.003 1.66 0.5 0.87", "83 In4 1.014 1.58 0.6 0.88", "84 In4 0.978 1.78 1.6 0.99", "85 In4 1.002 1.69 0.8 0.40", "86 In4 0.989 1.80 1.4 0.25", "87 In4 0.970 2.50 0.8 0.32", "88 In3 0.980 1.92 0.6 0.26", "89 In4 1.001 1.59 1.6 0.29", "90 In2Si 0.986 2.01 0.4 1.31", "91 In4 1.001 1.61 0.6 0.86", "93 In4 1.012 1.60 0.7 1.33", "94 In2Si 1.054 1.41 0.9 0.54", "95 InSi 0.995 1.81 0.5 0.46", "96 In3 0.989 1.74 0.5 0.34", "97 In4 1.025 1.49 0.7 1.23", "98 In3 0.978 1.95 1.1 0.43", "99 In4 0.971 2.13 0.4 0.55", "100 In4 0.995 1.56 0.6 1.22", "101 In4 0.980 1.81 0.2 1.10", "102 In4 0.981 2.06 0.7 0.68", "105 InSi 1.033 1.45 0.8 1.69", "106 In4 1.005 1.54 0.9 0.41", "107 In3 0.988 1.78 0.6 0.11", "108 InSi 1.034 1.60 0.6 0.70", "109 In4 0.978 1.94 0.5 1.02", "110 In4 1.016 1.46 0.6 1.34", "111 In4 0.984 1.82 1.3 0.47", "112 In2Si 0.997 1.90 0.6 1.85", "113 In3 1.046 1.45 0.5 0.36", "114 In4 1.017 1.54 0.5 0.86", "115 In4 1.027 1.60 0.6 0.90", "116 In4 0.993 1.75 1.3 0.99", "118 InSi 0.998 1.70 0.6 0.80", "119 In2Si 1.039 1.50 0.7 0.97", "120 In4 0.971 2.07 1.0 0.53", "121 In4 1.002 1.64 0.5 1.00", "122 In4 0.993 1.70 0.9 0.97", "123 In2Si 0.994 1.85 0.7 0.79", "124 In4 1.076 1.30 0.8 0.53", "126 In4 0.997 1.82 0.7 1.01", "127 In4 0.994 1.55 0.8 1.07", "128 In4 0.980 1.90 0.3 0.95", "130 In2Si 0.984 1.77 0.4 1.21", "131 In2Si 1.017 1.55 0.9 0.17", "132 In2Si 1.008 1.70 0.8 0.92", "133 In4 0.979 2.12 0.8 0.75", "134 In2Si 1.033 1.56 0.3 0.93", "135 In4 0.992 1.83 0.7 0.99", "136 In4 0.983 1.99 0.5 1.35", "137 In2Si 1.039 1.49 0.4 0.39", "138 In4 0.979 1.90 0.8 1.18", "139 In3Si 0.975 2.44 0.3 2.26", "140 In3Si 0.990 1.69 0.6 2.10", "141 In3 0.996 1.62 1.3 0.37", "142 In2Si 0.976 2.23 0.3 0.93", "143 In4 1.041 1.46 0.6 0.67", "144 In3Si 1.013 1.66 0.5 1.01", "146 In2Si 0.977 2.40 0.2 1.39", "147 In2Si 1.012 1.72 0.6 1.59", "148 In3 1.018 1.62 1.4 0.40", "149 In3 1.055 1.35 1.2 0.60", "150 In3 1.037 1.51 0.5 0.86", "151 In4 0.981 1.92 0.6 0.83", "152 In2Si 1.026 1.48 0.6 1.14", "153 In3 0.975 2.01 0.5 0.77", "154 In4 0.984 1.67 0.4 0.46"], "mean_eV": 0.86, "standard_deviation_eV": 0.46, "mean_by_metals_eV": {"In3": "0.48 at 17 sites", "In4": "0.82 at 41 sites", "InSi": "0.90 at 5 sites", "In2Si": "1.07 at 20 sites", "In3Si": "1.84 at 4 sites"}}, "O_on_which_no_minimum_was_kept": {"In2Si": 4, "InSi2": 2, "In3Si": 1, "Si2": 1}, "cell's_gap_eV": {"r²SCAN": 1.48, "HSE06": 2.46, "DD-PBE0": 3.38, "HISS": 3.41, "HSE06, relaxed": 2.51}, "lowest_at_charge_+1": [{"site": "O 70 (In3)", "its_metals_in_the_perfect_film_(and_how_many_O_each_has)": "In at 2.04 Å (5 O), In at 2.08 Å (5 O), In at 2.23 Å (6 O)", "hydrogen_is": "a hydroxyl", "hydrogen": [{"nearest_O_Å": 0.998, "next_O_Å": 1.55, "between_those_O_Å": 2.54, "nearest_O's_metals": "In at 2.09 Å (5 O), In at 2.18 Å (5 O)", "Bader_charge_e": 0.63}], "H's_wavenumbers_cm⁻¹": [3048, 1182, 967], "film's_change": {"furthest_move": "O by 0.52 Å", "move_over_0.5_Å": "1 O", "bonds_broken": "1 In–O", "bonds_made": "2 In–O"}, "atoms_within_3.5_Å_xyz": "H 0.00 0.00 0.00; O -0.44 -0.29 0.85; O 0.97 0.44 -1.13; In -0.13 1.35 2.11; Si 0.28 1.70 -1.93; In 0.73 -2.02 1.47; O -1.31 1.53 -1.68; O 1.76 1.86 1.04; O 2.43 -1.42 0.41; In 0.98 -1.07 -2.63; In 2.95 0.57 -0.29; In -2.89 -1.38 1.00; O -2.42 -2.17 -0.85; O -1.27 -2.44 2.05", "formation_energy_eV": {"r²SCAN": -1.33, "HSE06": -1.22, "DD-PBE0": -0.84, "HISS": -0.89, "HSE06, relaxed": -1.16}}, {"site": "O 70 (In3)", "its_metals_in_the_perfect_film_(and_how_many_O_each_has)": "In at 2.04 Å (5 O), In at 2.08 Å (5 O), In at 2.23 Å (6 O)", "hydrogen_is": "a hydroxyl", "hydrogen": [{"nearest_O_Å": 0.997, "next_O_Å": 1.57, "between_those_O_Å": 2.55, "nearest_O's_metals": "In at 2.10 Å (5 O), In at 2.15 Å (5 O)", "Bader_charge_e": 0.63}], "H's_wavenumbers_cm⁻¹": [3070, 1178, 953], "film's_change": {"furthest_move": "In by 0.28 Å"}, "atoms_within_3.5_Å_xyz": "H 0.00 0.00 0.00; O -0.44 -0.30 0.84; O 1.01 0.41 -1.14; In -0.14 1.32 2.15; In 0.76 -1.99 1.42; Si 0.28 1.66 -1.93; O -1.30 1.46 -1.65; O 1.74 1.84 1.08; O 2.45 -1.42 0.32; In 0.93 -1.12 -2.64; In 2.94 0.62 -0.20; O -2.41 -2.19 -0.83; In -2.93 -1.43 1.00; O -1.23 -2.51 2.01; O -1.11 2.99 1.34; In -2.68 2.24 -0.19", "formation_energy_eV": {"r²SCAN": -1.31, "HSE06": -1.17, "DD-PBE0": -0.78, "HISS": -0.81, "HSE06, relaxed": -1.17}}, {"site": "O 107 (In3)", "its_metals_in_the_perfect_film_(and_how_many_O_each_has)": "In at 2.07 Å (6 O), In at 2.10 Å (6 O), In at 2.18 Å (6 O)", "hydrogen_is": "a hydroxyl", "hydrogen": [{"nearest_O_Å": 0.988, "next_O_Å": 1.78, "between_those_O_Å": 2.76, "nearest_O's_metals": "In at 2.16 Å (6 O), In at 2.17 Å (6 O), In at 2.45 Å (6 O)", "Bader_charge_e": 0.61}], "H's_wavenumbers_cm⁻¹": [3289, 1194, 814], "film's_change": {"furthest_move": "O by 0.62 Å", "move_over_0.5_Å": "1 O"}, "atoms_within_3.5_Å_xyz": "H 0.00 0.00 0.00; O 0.73 -0.07 -0.66; O -1.10 -0.06 1.40; In 0.63 -2.21 -0.96; O -1.75 0.73 -1.72; In 0.23 1.06 -2.45; In -0.79 1.94 1.68; Si -1.41 -1.58 1.78; O -0.39 -2.57 0.98; In 2.41 1.63 -0.14; O -1.72 -1.96 -1.50; O 1.06 2.74 1.11; O 2.85 0.22 1.43; Si -2.13 -0.72 -2.47; O 1.10 2.79 -1.56", "formation_energy_eV": {"r²SCAN": -1.22, "HSE06": -1.22, "DD-PBE0": -0.86, "HISS": -1.01, "HSE06, relaxed": -1.17}}], "lowest_H⁻_at_charge_−1,_from_160_starts": [{"hydrogen_is": "H on metal", "hydrogen": [{"nearest_O_Å": 2.498, "its_metals": "In at 1.78 Å (5 O), In at 2.33 Å (4 O)", "Bader_charge_e": -0.42}], "H's_wavenumbers_cm⁻¹": [1577, 732, 619], "film's_change": {"furthest_move": "O by 2.36 Å", "move_over_0.5_Å": "8 O and 3 In", "bonds_broken": "9 In–O", "bonds_made": "9 In–O"}, "atoms_within_3.5_Å_xyz": "H 0.00 0.00 0.00; In 0.95 0.64 1.37; In -1.38 1.75 -0.68; O -2.49 0.21 0.09; O 1.89 -0.06 -1.75; O -0.33 1.13 -2.44; In -2.01 -1.85 0.25; O 0.00 2.67 0.81; O -0.65 0.12 2.86; O 1.68 -1.26 2.12; O -0.31 -2.87 1.09; Si 1.28 1.20 -2.58; O 2.77 1.45 0.35; O -1.45 -2.59 -1.63; In 1.85 -2.78 0.77", "formation_energy_eV": {"r²SCAN": 0.76, "HSE06": 0.57, "DD-PBE0": 0.13, "HISS": -0.02, "HSE06, relaxed": 0.59}}, {"hydrogen_is": "H on metal", "hydrogen": [{"nearest_O_Å": 2.491, "its_metals": "In at 1.79 Å (5 O), In at 2.24 Å (4 O)", "Bader_charge_e": -0.43}], "H's_wavenumbers_cm⁻¹": [1550, 771, 643], "film's_change": {"furthest_move": "O by 2.35 Å", "move_over_0.5_Å": "7 O and 2 In", "bonds_broken": "9 In–O", "bonds_made": "10 In–O"}, "atoms_within_3.5_Å_xyz": "H 0.00 0.00 0.00; In 0.94 0.59 1.40; In -1.35 1.63 -0.74; O -2.48 0.17 0.17; O 1.90 -0.07 -1.72; O -0.30 1.10 -2.46; O -0.03 2.61 0.81; In -2.05 -1.93 0.29; O -0.68 0.07 2.88; O 1.69 -1.29 2.11; O 2.76 1.43 0.39; Si 1.32 1.17 -2.59; O -0.32 -2.94 1.16; O -1.43 -2.66 -1.56; In 1.84 -2.83 0.79", "formation_energy_eV": {"r²SCAN": 0.9, "HSE06": 0.72, "DD-PBE0": 0.29, "HISS": 0.16, "HSE06, relaxed": 0.74}}], "level_(+1/−1)_with_H⁻_alone_at_−1,_from_the_conduction_edge_eV": {"r²SCAN": 1.04, "HSE06": 0.9, "DD-PBE0": 0.49, "HISS": 0.49, "HSE06, relaxed": 0.88}, "methods_agree_on_its_sign": true, "lowest_hydroxyls_beside_two_trapped_electrons_at_charge_−1,_from_256_starts": [{"hydrogen_is": "a hydroxyl", "hydrogen": [{"nearest_O_Å": 0.979, "next_O_Å": 1.78, "between_those_O_Å": 2.73, "nearest_O's_metals": "In at 2.12 Å (6 O), In at 2.20 Å (5 O)", "Bader_charge_e": 0.6}], "trapped_electrons": {"of_the_highest_filled_level": "In with 5 O has 19% (and gains 0.52 e), In with 5 O has 14% (and gains 0.36 e)", "closest_of_those_metals": "In–In at 2.88 Å, against 3.33 in the perfect film"}, "H's_wavenumbers_cm⁻¹": [3420, 1130, 804], "film's_change": {"furthest_move": "O by 1.93 Å", "move_over_0.5_Å": "5 O and 1 In", "bonds_broken": "4 In–O", "bonds_made": "4 In–O"}, "atoms_within_3.5_Å_xyz": "H 0.00 0.00 0.00; O 0.40 -0.89 -0.09; O -0.19 1.77 0.15; In 1.64 -0.78 -1.81; O 2.07 1.17 -1.10; In 1.38 -1.26 1.84; Si 0.89 2.29 -0.96; O -2.15 -1.74 -0.28; In 0.74 1.47 2.50; In -2.34 -1.06 1.66; O -0.14 -0.58 -3.05; O -2.37 0.67 -2.08; O -2.71 0.99 1.48; O -0.61 -1.90 2.57; In -2.02 -1.35 -2.42; O 3.26 -0.94 0.84", "formation_energy_eV": {"r²SCAN": 0.3, "HSE06": 0.12, "DD-PBE0": -0.26, "HISS": -0.15, "HSE06, relaxed": 0.09}, "notes": ["Here, in r²SCAN, the highest filled level lies over the conduction edge or within 0.3 eV of it, so in a larger cell the band may take its electrons.", "The film doesn't go back once this form is undone, but in r²SCAN stays 0.30 eV over where it began, which could hide a gain of its own."]}, {"hydrogen_is": "a hydroxyl", "hydrogen": [{"nearest_O_Å": 0.984, "next_O_Å": 1.73, "between_those_O_Å": 2.71, "nearest_O's_metals": "In at 2.12 Å (4 O), In at 2.18 Å (7 O)", "Bader_charge_e": 0.6}], "trapped_electrons": {"of_the_highest_filled_level": "In with 4 O has 21% (and gains 0.61 e), In with 4 O has 18% (and gains 0.47 e)", "closest_of_those_metals": "In–In at 2.80 Å, against 3.47 in the perfect film"}, "H's_wavenumbers_cm⁻¹": [3303, 1157, 849], "film's_change": {"furthest_move": "O by 2.24 Å", "move_over_0.5_Å": "1 O and 4 In", "bonds_broken": "4 In–O", "bonds_made": "4 In–O"}, "atoms_within_3.5_Å_xyz": "H 0.00 0.00 0.00; O 0.23 0.85 0.43; O -0.32 -1.50 -0.80; In 2.22 1.21 -0.18; In -1.58 2.09 0.36; O -2.06 0.61 1.70; O 1.09 -1.14 2.27; In 0.40 -2.64 0.88; In -2.34 -1.09 -1.11; O -2.25 1.07 -1.40; O 2.96 -0.65 0.48; In -0.74 -0.15 3.08; In 0.12 -1.38 -2.99; O -1.42 -2.16 2.07; Si 2.63 -0.65 2.09", "formation_energy_eV": {"r²SCAN": 0.53, "HSE06": 0.16, "DD-PBE0": -0.23, "HISS": -0.25, "HSE06, relaxed": 0.11}, "notes": ["Here, in r²SCAN, the highest filled level lies over the conduction edge or within 0.3 eV of it, so in a larger cell the band may take its electrons.", "The film doesn't go back once this form is undone, but in r²SCAN stays 0.51 eV over where it began, which could hide a gain of its own."]}], "that_level_with_the_lower_of_H⁻_and_a_hydroxyl_beside_two_trapped_electrons_eV": {"r²SCAN": 0.82, "HSE06": 0.67, "DD-PBE0": 0.3, "HISS": 0.38, "HSE06, relaxed": 0.63}, "methods_agree_on_that_one's_sign": true, "note_on_it": "In r²SCAN it rests on a shallow trap, whose electrons the band may take in a larger cell.", "notes": ["The defect was undone at 50 minima of charge +1, and the film gained under 0.05 eV at each."], "run_times": ["rough r²SCAN relaxations of a search, in our DFT code, 145 runs (155 to 156 atoms): 149 to 2,687 s each on 4 vCPUs (AMD EPYC, AMD EPYC 9755, Intel Xeon).", "r²SCAN single points at the search's sites, with the search for lower states, in our DFT code, 4 runs (156 atoms): 55 to 96 s each on one H100.", "r²SCAN relaxation and single point, in our DFT code, 11 runs (155 to 156 atoms): 134 to 420 s each on 8 vCPUs (AMD EPYC, AMD EPYC 9755, Intel Xeon).", "single points in HSE06, DD-PBE0, HISS, with the search for lower states, in our DFT code, 23 runs (155 to 156 atoms): 35 to 107 s each on one H100.", "HSE06 relaxation and single point, in our DFT code, 9 runs (155 to 156 atoms): 21 to 54 s each on one H100.", "single points in r²SCAN, HSE06, DD-PBE0, HISS, with the search for lower states, in our DFT code (155 atoms): 99 s on one H100.", "single points in HSE06, with the search for lower states, in our DFT code (155 atoms): 33 s on one H100.", "the whole cell's rough r²SCAN force constants, by finite differences, in our DFT code, 15 runs (156 atoms): 98 to 140 s each on one H100.", "r²SCAN saddle search and single point, in our DFT code, 14 runs (156 atoms): 158 to 785 s each on 8 vCPUs (AMD EPYC, Intel Xeon).", "HSE06 saddle search and single point, in our DFT code, 13 runs (156 atoms): 26 to 53 s each on one H100.", "the whole cell's rough r²SCAN force constants, by finite differences, in our DFT code, 3 runs (156 atoms): 2,744 to 4,257 s each on 16 vCPUs (AMD EPYC 9755, Intel Xeon).", "the molecule H₂ in each method, in our DFT code (2 atoms): 158 s on 8 vCPUs (AMD EPYC).", "r²SCAN force constants by finite differences, in our DFT code, 8 runs (156 atoms): 184 to 1,121 s each on 8 vCPUs (AMD EPYC, AMD EPYC 9755, Intel Xeon)."]}